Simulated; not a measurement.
{"formula": "InZrF5", "space_group": "P2_1/c", "property": "dielectric response", "method": {"name": "r²SCAN perturbation theory, at 0 K", "program": "dft"}, "notes": ["The indices and the reflectance, at normal incidence, hold well below the gap and above the vibrations, and the polarisability is by Clausius and Mossotti's relation. A single permittivity is a mean over directions, and the single index and the reflectance follow from the mean electronic permittivity. The principal indices are listed lowest first, and the birefringence is their spread.", "Tensors have x along a and y in the plane of a and b, and a Born tensor is that of the atom at its site's listed position, with a row for each direction of the field. An element's sites are numbered in the structure's order.", "The listed frequencies are harmonic, at Γ and transverse, with each degenerate set given once. Stability away from Γ wasn't calculated.", "The remaining notes are on the crystal's structure and ground state.", "The gap of a halide in r²SCAN is typically 25 to 35% too narrow, by our tests."], "caution": "Some of these results are doubtful; see the notes after them.", "values": {"static_permittivity": null, "electronic_permittivity": 3.22, "ionic_permittivity": null, "refractive_index": 1.8, "principal_refractive_indices": [1.76, 1.809, 1.817], "birefringence": 0.057, "reflectance_below_the_gap": 0.081, "electronic_polarisability_Å3_per_formula_unit": 10.8, "static_permittivity_tensor": null, "electronic_permittivity_tensor": [[3.16, 0, -0.09], [0, 3.27, 0], [-0.09, 0, 3.25]], "born_charges_e": [{"site": "In", "mean": 1.89, "tensor": [[2.14, 0.25, 0.01], [0.26, 1.7, 0.06], [0.09, 0.11, 1.84]]}, {"site": "Zr", "mean": 5.22, "tensor": [[5.31, 0.03, 0.18], [-0.31, 5.17, 0.11], [0.01, 0.12, 5.18]]}, {"site": "F1", "mean": -1.5, "tensor": [[-2.27, 0.55, -0.06], [0.6, -1.12, -0.12], [-0.16, -0.04, -1.1]]}, {"site": "F2", "mean": -1.52, "tensor": [[-2.05, 0.51, -0.51], [0.41, -1.19, -0.25], [-0.22, -0.24, -1.34]]}, {"site": "F3", "mean": -1.34, "tensor": [[-1.31, -0.28, -0.26], [-0.37, -1.23, 0.43], [-0.4, 0.36, -1.49]]}, {"site": "F4", "mean": -1.38, "tensor": [[-1.02, 0.25, 0.59], [0.22, -0.96, -0.53], [0.59, -0.58, -2.15]]}, {"site": "F5", "mean": -1.37, "tensor": [[-0.8, -0.25, 0.06], [-0.18, -2.36, 0.58], [0.08, 0.62, -0.95]]}], "infrared_active_frequencies_cm-1": [22, 22, 45, 49, 63, 72, 74, 92, 118, 127, 146, 151, 164, 172, 180, 193, 212, 213, 244, 247, 260, 261, 279, 292, 295, 300, 306, 341, 343, 369, 370, 432, 435, 445, 445, 457, 459, 577, 577], "permittivity_that_each_adds": null, "other_optical_frequencies_cm-1": [24, 31, 38, 42, 46, 49, 54, 69, 79, 81, 113, 144, 149, 165, 166, 180, 183, 189, 194, 204, 230, 232, 243, 249, 261, 290, 291, 299, 320, 369, 377, 381, 408, 416, 430, 431, 442, 447, 460, 464, 499, 621], "highest_polar_longitudinal_frequency_cm-1": 585}, "structure": {"cell": {"a": 7.361, "b": 7.972, "c": 7.894, "beta": 113.61}, "sites": [["In", "4e", 0.0185, 0.0951, 0.3006], ["Zr", "4e", 0.4871, 0.663, 0.662], ["F", "4e", 0.195, 0.7104, 0.5963], ["F", "4e", 0.226, 0.2178, 0.6793], ["F", "4e", 0.324, 0.0086, 0.9395], ["F", "4e", 0.477, 0.7128, 0.929], ["F", "4e", 0.485, 0.5627, 0.2051]], "relaxed_in": "r²SCAN", "starting_structure": "a guess, made by putting other elements into another crystal's structure, and relaxing or resizing it with learned potentials"}, "ground_state": {"method": "r²SCAN", "program": "dft", "energy_above_hull_meV_per_atom": 6, "magnetic_order": "none"}, "notes_on_the_results": {"notes": ["The static permittivity is too unsure to count as a result. It rests on a polar vibration so soft, at 22 cm⁻¹, that a small error in the forces would change it by more than a fifth. As calculated, the static permittivity would be 18.4 along b, and from 20.2 to 60.0 in the plane of a and c, with a mean of 32.9. The polar vibrations' mean frequency, weighted by what each adds and taken over inverse squares, is only roughly 29 cm⁻¹.", "The lowest optical vibration's kinetic energy is 61% In, 21% F and 17% Zr, and the highest one's 99% F.", "The structure's symmetry forbids piezoelectricity."], "on_the_method": {"known_error": "In our tests against measurements, in r²SCAN, electronic permittivities under 5, in transition metals' compounds, were typically 10% off (4 crystals)."}}, "run_times": {"this_property": ["r²SCAN DFPT Γ-point phonons, permittivity and Born charges with their ground state (28 atoms, 3×3×3 k-mesh, further k-points of its own for the field's response): 58 s on 16 vCPUs (AMD EPYC)."]}}